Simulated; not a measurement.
{"formula": "CsRbNaAs", "space_group": "P6_3mc", "property": "effective masses", "method": {"name": "r²SCAN+rVV10 without spin–orbit coupling or phonons, as the bare bands' conductivity masses, averaged over each edge's carriers at 300 K", "program": "The DFT code and BoltzTraP2 26.3.1", "known_error": "We have no test on bands as narrow as its holes', whose masses depend strongly on the functional, and whose real carriers often hop as small polarons, while in our tests the electrons' masses of 12 semiconductors were 8% off HSE06's."}, "notes": ["A carrier's mass is the harmonic mean over directions.", "The distance to the next band is the least at one k-point, among the states within 0.1 eV of the edge.", "Spin–orbit coupling splits a degenerate valence top, and can make the holes' density-of-states mass lighter."], "caution": "The crystal's structure or ground state is in some doubt; see the notes after the results.", "values": {"electron_mass_mₑ": 0.18, "electron_masses_by_direction_mₑ": {"in the ab plane": 0.16, "along c": 0.22}, "electron_density_of_states_mass_mₑ": 0.17, "effective_density_of_conduction_states_at_300_K_per_cm3": 1.8e+18, "conduction_bottom_at": "Γ", "distance_to_the_next_conduction_band_eV": 1.67, "hole_mass_mₑ": 3.9, "hole_masses_by_direction_mₑ": {"in the ab plane": 3.8, "along c": 4.2}, "hole_density_of_states_mass_mₑ": 14, "effective_density_of_valence_states_at_300_K_per_cm3": 1.3e+21, "valence_top_at": "Γ", "distance_to_the_next_valence_band_eV": 0.0}, "structure": {"cell": {"a": 5.41, "c": 11.71}, "sites": [["Cs", "2b", "1/3", "2/3", 0], ["Rb", "2b", "1/3", "2/3", 0.3227], ["Na", "2a", 0, 0, 0.1684], ["As", "2b", "1/3", "2/3", 0.6674]], "relaxed_in": "r²SCAN+rVV10", "starting_structure": "a calculated one from the Open Quantum Materials Database"}, "ground_state": {"method": "r²SCAN+rVV10", "program": "dft", "energy_above_hull_meV_per_atom": 7, "magnetic_order": "none"}, "notes_on_the_results": {"notes": ["Two bands meet at the valence top, to within 5 meV.", "The remaining notes are on the crystal's structure and ground state.", "Another structure of this formula, one from OQMD in space group P-3m1, lies 7 meV per atom below the crystal.", "At its size, the gap in r²SCAN+rVV10 is typically 20 to 40% too narrow, by our tests, and can be under half the real one."]}, "run_times": {"this_property": ["r²SCAN+rVV10 single point with band energies, 3 runs (8 atoms, 108 k-points): from 13 s (bands at 1 k-point) to 23 s (bands at 30 k-points) on 4 vCPUs (Intel Xeon), summing to 56 s.", "r²SCAN+rVV10 single point with band energies, 4 runs (8 atoms, 108 k-points): from 10 s (bands at 146 k-points) to 30 s (bands at 151 k-points) on 16 vCPUs, summing to 75 s.", "BoltzTraP2, band interpolation and Boltzmann transport (8 atoms, 6 bands, 318 irreducible k-points): 13 s on 4 vCPUs (AMD EPYC).", "Together these used 25 vCPU-minutes."]}}